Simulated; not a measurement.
{"formula": "ZrGe2O6", "space_group": "P-31m", "property": "lattice thermal conductivity", "of": {"temperature_K": 600}, "method": {"name": "the phonons' Boltzmann equation with three-phonon, four-phonon and isotope scattering, and wave-like tunnelling between branches, on forces from r²SCAN", "program": "The DFT code, phono3py 4.13 and FourPhonon 1.3, with our own scripts for the force constants", "known_error": "In our test of r²SCAN near 300 K on 44 crystals that are bonded in three dimensions, it lay typically 13% above single crystals' measured values and 50% above polycrystals', and one in ten was off by a factor of 2."}, "notes": ["The crystal is taken as perfectly ordered, and any mixing of its elements on one kind of site, as in a solid solution, would usually lower the conductivity, and greatly if their masses differ widely.", "The conductivity is a mean over directions, for the perfect lattice as it is at 0 K, whether or not that survives to this temperature.", "The force constants were fitted to the forces in 100 randomly displaced supercells, with Born charges found by perturbation theory with r²SCAN.", "The strongest bonds set the cubic forces' share, which says little of a loosely held atom.", "The carriers' medians are weighted by the heat that each mode carries, and that of the free path needn't be the product of the other two. These medians follow whichever modes still carry the heat, so more scattering can raise them.", "Branches are counted from the lowest at each wavevector.", "The phonons' mesh has 1,331 wavevectors, and a listed mode's share of the heat is that of all its equivalent wavevectors together. The modes nearest Γ also stand for the longer waves that the mesh misses, so their shares, and those of the lowest frequencies, depend on the mesh.", "Tunnelling between branches is in the conductivity, and is left out of the shares of the heat and of the medians.", "Wavevectors q are in the reciprocal axes of the conventional cell.", "The remaining notes are on the crystal's structure and ground state.", "The gap in r²SCAN is typically 20 to 30% too narrow, by our tests."], "values": {"conductivity_W_per_m_K": 8.1, "conductivity_by_axis_W_per_m_K": {"a": 8.4, "b": 8.4, "c": 7.5}, "isotopically_pure_conductivity_W_per_m_K": 8.2, "conductivity_in_100_nm_grains_W_per_m_K": 6.1, "conductivity_by_axis_within_one_100_nm_grain_W_per_m_K": {"a": 6.4, "b": 6.4, "c": 5.6}, "frequency_below_which_heat_is_carried_in_100_nm_grains_cm-1": {"50%": 121, "90%": 384}, "percent_of_heat_by_the_lowest_three_branches_in_100_nm_grains": 66, "lattice_thermal_diffusivity_mm2_per_s": 2.3, "isochoric_heat_capacity_MJ_per_m3_K": 3.6, "heat_carriers": {"median_free_path_nm": 19, "median_speed_km_per_s": 4.1, "median_lifetime_ps": 4.3, "percent_of_heat_capacity_that_carries_half_the_heat": 0.98}, "frequency_below_which_heat_is_carried_cm-1": {"50%": 104, "90%": 307}, "percent_of_heat_by_frequency_cm-1": {"0 to 50": 18, "50 to 100": 30, "100 to 150": 23, "150 to 200": 9, "200 to 250": 5, "250 to 300": 5, "300 to 350": 2, "350 to 400": 2, "400 to 450": 1, "450 to 500": 2, "over 500": 4}, "percent_of_heat_by_branch": {"1": 26, "2": 22, "3": 26, "4": 3, "5": 3, "6": 2, "7 to 27": 17}, "modes_that_carry_the_most_heat": [{"branch": 3, "at": "q = (1/11, 0, 0)", "equivalent_wavevectors": 6, "frequency_cm-1": 61, "speed_km_per_s": 8.3, "lifetime_ps": 18, "percent_of_heat": 6.1}, {"branch": 1, "at": "q = (1/11, 0, 1/11)", "equivalent_wavevectors": 12, "frequency_cm-1": 41, "speed_km_per_s": 4.2, "lifetime_ps": 38, "percent_of_heat": 5.5}, {"branch": 3, "at": "q = (1/11, 0, 1/11)", "equivalent_wavevectors": 12, "frequency_cm-1": 81, "speed_km_per_s": 8.2, "lifetime_ps": 7.0, "percent_of_heat": 3.8}, {"branch": 3, "at": "q = (0, 0, 1/11)", "equivalent_wavevectors": 2, "frequency_cm-1": 49, "speed_km_per_s": 7.3, "lifetime_ps": 42, "percent_of_heat": 3.6}, {"branch": 2, "at": "q = (1/11, 0, 1/11)", "equivalent_wavevectors": 12, "frequency_cm-1": 46, "speed_km_per_s": 5.2, "lifetime_ps": 14, "percent_of_heat": 3.1}, {"branch": 1, "at": "q = (1/11, 0, 0)", "equivalent_wavevectors": 6, "frequency_cm-1": 29, "speed_km_per_s": 4.0, "lifetime_ps": 33, "percent_of_heat": 2.5}, {"branch": 2, "at": "q = (1/11, 0, 0)", "equivalent_wavevectors": 6, "frequency_cm-1": 39, "speed_km_per_s": 5.3, "lifetime_ps": 16, "percent_of_heat": 2.2}, {"branch": 3, "at": "q = (1/11, 1/11, 0)", "equivalent_wavevectors": 6, "frequency_cm-1": 104, "speed_km_per_s": 8.2, "lifetime_ps": 6.9, "percent_of_heat": 1.6}], "heat_capacity_weighted_anharmonic_linewidth_percent_of_frequency": 2.8, "cubic_forces_at_classical_thermal_displacements_percent_of_harmonic": 16, "four_phonon_percent_of_heat_carrying_phonons_scattering": 5, "tunnelling_percent_of_conductivity": 8}, "structure": {"cell": {"a": 4.871, "c": 4.579}, "sites": [["Zr", "1a", 0, 0, 0], ["Ge", "2d", "1/3", "2/3", 0.5], ["O", "6k", 0.3528, 0, 0.2736]], "relaxed_in": "r²SCAN", "starting_structure": "a calculated one, made by putting other elements into a structure from the Materials Project or the Crystallography Open Database and relaxing it with the learned potential PET-OMat"}, "ground_state": {"method": "r²SCAN", "program": "dft", "energy_above_hull_meV_per_atom": 35, "magnetic_order": "none"}, "notes_on_the_results": {"notes": ["The conductivity would be 5% higher without four-phonon scattering, and 1% higher in the relaxation-time approximation.", "Our own correction for the longest sound waves, which phono3py's mesh samples poorly, gives 11% of the conductivity.", "The grains' walls are taken to scatter every phonon. The conductivity in grains includes 0.66 W/(m K) of tunnelling, which was calculated again with the walls' scattering added to the modes' widths. The values by axis within one grain include tunnelling.", "Tunnelling isn't calculated again for the mean values without four-phonon scattering and with one isotope of each element, but is held at 0.66 W/(m K).", "By the fitted force constants, the lowest optical mode at Γ is 182 cm⁻¹, moving the atoms mostly along c, with 96% of its kinetic energy on Ge; and the lowest mode of the waves that double the cell, at L, is 81 cm⁻¹, with 52% of its kinetic energy on Zr and 38% on Ge. A mode can be low because its atoms are heavy, so these shares needn't show which atom is held most loosely.", "A separate calculation of its harmonic spectrum, by frozen waves, found no imaginary mode at its own wavevectors."]}, "run_times": {"this_property": ["Drawing of randomly displaced supercells: 2 s on 4 vCPUs (AMD EPYC).", "r²SCAN single point, 104 runs: from 8 s (27 atoms, 12 k-points) to 28 s (45 atoms, 12 k-points) on 4 vCPUs (AMD EPYC), summing to 29 min.", "r²SCAN DFPT permittivity and Born charges with their ground state (9 atoms, 5×5×5 k-mesh, further k-points of its own for the field's response): 18 s on 4 vCPUs (AMD EPYC).", "phono3py and FourPhonon, phonon Boltzmann transport with three-phonon scattering and randomly sampled four-phonon processes, after a fit of force constants to given forces (9 atoms, 1,331 three-phonon q-points): 3.5 min on 16 vCPUs (Intel Xeon).", "Together these used 2.9 vCPU-hours."]}}